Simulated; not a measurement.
{"formula": "Sr2AmSbO6", "space_group": "P2_1/c", "property": "effective masses", "method": {"name": "r²SCAN without spin–orbit coupling or phonons, as the bare bands' conductivity masses, averaged over each edge's carriers at 300 K", "program": "The DFT code and BoltzTraP2 26.3.1"}, "notes": ["A carrier's mass is the harmonic mean over directions.", "The distance to the next band is the least at one k-point, among the states within 0.1 eV of the edge.", "A density-of-states mass is that of one band with both spins which would hold as many carriers.", "The moments are held in their order, which a real crystal may have lost at 300 K. Another order, even of nearly the same energy, can halve or double a heavy mass.", "In reality an actinide's 5f bands are much changed by spin–orbit coupling and by correlation, which are left out, so the figures for any edge that is made of them are only a rough guide.", "Coordinates of k are in the reciprocal axes of the conventional cell.", "The remaining notes are on the crystal's structure and ground state.", "Nearly all the compounds of Am from which the hull is built are copies of like elements' compounds, so a missing competing phase is likelier than usual.", "A partly filled 5f shell has several states in r²SCAN, and a calculation can end in one that is up to 0.1 eV per atom above the lowest, with another gap and another ranking of the magnetic orders. In our tests against measurement, r²SCAN bound trivalent americium too weakly, by about 0.8 eV for each Am atom, and tetravalent by 0.4. So it can make americium divalent where it really isn't.", "The ground state's moments on americium are the spins alone, without the orbital moments that spin–orbit coupling brings. In trivalent americium, the usual kind, the orbital moment cancels the spin, so americium may really have no moment.", "r²SCAN puts the filled 5f levels of americium too high and the empty ones too low, so the real gap may be much wider than r²SCAN's, as it was by 1.5 to 2 eV in our tests of three dioxides.", "The ground state's two gaps alone don't show whether spin–orbit coupling has inverted the bands.", "With spin–orbit coupling a gap in r²SCAN is usually too narrow, unless the bands are inverted, so it needn't be nearer the real one than the gap without.", "r²SCAN can choose the wrong magnetic order, or give one to a crystal that really has none."], "caution": "Some of these results are doubtful; see the notes after them.", "values": {"electron_mass_mₑ": 9.8, "electron_masses_by_direction_mₑ": {"along b": 5.1, "at 17° from a": 16, "at 17° from the normal to the ab plane": 21}, "electron_density_of_states_mass_mₑ": 8.2, "effective_density_of_conduction_states_at_300_K_per_cm3": 5.8e+20, "conduction_bottom_at": "near k = (0.5, 0.38, −0.01)", "distance_to_the_next_conduction_band_of_its_spin_eV": 0.0, "distance_to_the_conduction_bottom_of_the_other_spin_eV": 1.4, "hole_mass_mₑ": 4.4, "hole_masses_by_direction_mₑ": {"along b": 3.3, "at 6° from c": 3.9, "at 6° from the normal to the bc plane": 8.7}, "hole_density_of_states_mass_mₑ": 2.6, "effective_density_of_valence_states_at_300_K_per_cm3": 1e+20, "valence_top_at": "zone-boundary point k = (0.5, 0, 0)", "distance_to_the_next_valence_band_of_its_spin_eV": 0.02, "distance_to_the_valence_top_of_the_other_spin_eV": 2.58}, "structure": {"cell": {"a": 5.892, "b": 5.974, "c": 10.173, "beta": 124.91}, "sites": [["Sr", "4e", 0.2608, 0.0401, 0.7501], ["Am", "2a", 0, 0, 0], ["Sb", "2d", 0.5, 0, 0.5], ["O", "4e", 0.1806, 0.0339, 0.2701], ["O", "4e", 0.2728, 0.6937, 0.0427], ["O", "4e", 0.3658, 0.2292, 0.0534]], "relaxed_in": "r²SCAN", "starting_structure": "a guess, made by putting other elements into another crystal's structure, with its cell estimated from like compounds, by learned potentials and a fit to DFT's volumes"}, "ground_state": {"method": "r²SCAN", "program": "dft", "energy_above_hull_meV_per_atom": 0, "magnetic_order": "ferromagnetic"}, "notes_on_the_results": {"notes": ["The gap of these bands, 0.52 eV, is well under HSE06's, 3.00, so their edges may be other states than the real ones, or have other shapes."], "on_the_method": {"known_error": "We have no test on magnets or on bands as narrow as its electrons' and holes', whose masses depend strongly on the functional, and whose real carriers often hop as small polarons."}}, "run_times": {"this_property": ["r²SCAN single point with band energies, 6 runs (20 atoms, 160 k-points, spin-polarised): from 43 s (bands at 63 k-points) to 3.2 min (bands at 320 k-points) on 16 vCPUs, summing to 10 min.", "BoltzTraP2, band interpolation and Boltzmann transport (20 atoms, 6 bands, 405 irreducible k-points): 5 s on 4 vCPUs (AMD EPYC).", "Together these used 2.7 vCPU-hours."]}}